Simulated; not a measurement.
{"material": "Re(0001) on Mo₂C(111) (ζ-Fe₂N structure)", "family": "metal films on conducting carbides and nitrides", "design": {"metal": "Re(0001)", "substrate": "Mo2C(111)"}, "interface": "Re(0001) on Mo₂C(111) (ζ-Fe₂N structure)", "metal_structure": "hcp", "model": "A clean film on a clean face, at 0 K. It is strained to a common cell with at least six of its atoms to a layer, and never to a smaller one or a multiple of that, even where the two lattices match, so it usually meets the face at many different sites. The work of adhesion is the work to part them, or twice the metal's surface energy if that is less. The contact angle follows from it by the Young–Dupré equation.", "method": "r²SCAN+rVV10 with PAW at 450 eV, in the DFT code. The learned potential PET-MAD searched for the face's reconstruction and the film's placing, and DFT relaxed the lowest that it found, with the ceramic's lower half held and the film's outer layers rigid. There is no dipole correction. Each material's crystal and surface energy, and an insulator's band edges, were calculated once beforehand, and aren't among this design's timed runs.", "check_against_measurements": {"summary": "The work of adhesion was compared with published wetting, mostly read at second hand (Samsonov 1980, Xiao 1996, Nicholas 1998, Frage 2002, and others). Nearly all is of liquid drops, whose works were divided by 0.78, the median ratio of the liquids' measured tensions to the calculated surface energies. Only six pairs on these crystals were scored, too few for a verdict. Changes between Ag, Cu, Co and Ni on TiN were 0.89 J/m² off, against 1.68 for predicting none. The one change of substrate was 2.7 J/m² off, against a single doubtful angle for Co on ZrN, so the least change is supported only for a change of metal. On TiN and TiC, Ag, Cu, Co and Sn came out 0.5 to 1.2 J/m² too high. Pairs that reacted in the laboratory or were disputed were left out, though some are allowed here, such as Co on TiC. The angle was not scored, and the height is unchecked. Those six are all on the rock salt structure. Two that were found later, Cu on Mo₂C and Ag on Ti₂SnC, were missed by 0.1 and 0.2 J/m². The second was calculated to wet fully, so its value is just twice silver's surface energy. The other structures are unchecked, as are films of Sb, Bi and compounds.", "properties": {"work of adhesion": {"bar": "missed, with an error in a change of 1.30 J/m² where at most 0.45 was allowed, on 4 independent changes where 8 were needed", "least_change_taken_as_resolved": "1.5 J/m²"}}}, "work_of_adhesion_J_per_m2": 4.17, "work_to_part_J_per_m2": 4.17, "work_to_part_before_sides_relax_J_per_m2": 5.85, "work_to_part_by_PET_MAD_J_per_m2": 3.64, "contact_angle_degrees": 72, "metal_surface_energy_J_per_m2": 3.21, "ceramic_surface_energy_mean_of_both_faces_J_per_m2": 3.09, "first_layer_above_highest_ceramic_atom_angstrom": 1.64, "first_layer_to_nearest_ceramic_atom": {"Re–Mo": {"least_angstrom": 2.4, "mean_angstrom": 2.69}, "Re–C": {"least_angstrom": 2.12, "mean_angstrom": 3.02}}, "in_the_top_angstrom_of_a_cell_of_the_bare_face": "3 Mo and 2 C", "area_angstrom2": 98.0, "film_principal_strains": [0.032, -0.0355], "angle_as_laid_between_film_shortest_in_plane_bond_and_face_shortest_repeat_degrees": 0.0, "k_mesh": [3, 2, 1], "crystals": ["Mo₂C is indexed in Pbcn, with a = 4.718 Å, b = 6.040 Å, c = 5.197 Å, as DFT relaxed it. It started from the Materials Project's entry mp-1552, which PET-MAD relaxed first."], "structure_relaxed_by_PET_MAD": {"cell_angstrom": [[3.848, 6.978, 0.0], [-10.191, 6.978, 0.0], [0.0, 0.0, 27.844]], "elements": ["Mo", "Mo", "Mo", "Mo", "Mo", "Mo", "C", "C", "C", "C", "Mo", "Mo", "Mo", "Mo", "C", "C", "C", "C", "Mo", "Mo", "Mo", "Mo", "Mo", "Mo", "Mo", "Mo", "Mo", "Mo", "Mo", "Mo", "C", "C", "C", "C", "Mo", "Mo", "Mo", "Mo", "C", "C", "C", "C", "Mo", "Mo", "Mo", "Mo", "Mo", "Mo", "Mo", "Mo", "Mo", "Mo", "Mo", "Mo", "C", "C", "C", "C", "Mo", "Mo", "Mo", "Mo", "C", "C", "C", "C", "Mo", "Mo", "Mo", "Mo", "Mo", "Mo", "Re", "Re", "Re", "Re", "Re", "Re", "Re", "Re", "Re", "Re", "Re", "Re", "Re", "Re", "Re", "Re", "Re", "Re", "Re", "Re", "Re", "Re", "Re", "Re", "Re", "Re", "Re", "Re", "Re", "Re", "Re", "Re", "Re", "Re", "Re", "Re", "Re", "Re", "Re", "Re", "Re", "Re", "Re", "Re", "Re", "Re", "Re", "Re", "Re", "Re", "Re", "Re", "Re", "Re", "Re", "Re", "Re", "Re", "Re", "Re"], "positions_angstrom": [[-7.443, 7.814, 5.5], [-0.423, 7.814, 5.5], [-4.638, 7.441, 6.064], [2.382, 7.441, 6.064], [-2.413, 5.487, 6.278], [-5.585, 12.465, 6.278], [-6.003, 9.079, 6.064], [-2.832, 2.102, 6.064], [2.575, 5.328, 6.086], [-4.445, 5.328, 6.086], [0.549, 5.262, 6.608], [-6.471, 5.262, 6.608], [-7.503, 10.36, 6.91], [-4.332, 3.382, 6.91], [0.608, 3.217, 6.891], [-2.564, 10.195, 6.891], [-0.928, 6.743, 7.039], [-7.948, 6.743, 7.039], [-4.608, 10.121, 7.264], [-1.436, 3.144, 7.264], [-9.464, 8.181, 7.472], [-2.444, 8.181, 7.472], [-6.464, 7.887, 8.03], [0.555, 7.887, 8.03], [2.688, 6.031, 8.271], [-4.332, 6.031, 8.271], [-1.433, 5.739, 8.809], [-4.605, 12.717, 8.809], [0.778, 3.809, 9.06], [-2.394, 10.786, 9.06], [-9.906, 7.17, 9.286], [-2.886, 7.17, 9.286], [-1.3, 3.682, 9.286], [-4.472, 10.659, 9.286], [-6.55, 10.526, 9.51], [-3.379, 3.549, 9.51], [-4.31, 8.629, 9.849], [-1.163, 1.645, 9.852], [-6.384, 8.493, 10.068], [0.587, 8.506, 10.08], [2.212, 5.009, 10.031], [-4.794, 4.99, 10.087], [-8.471, 8.361, 10.247], [-1.492, 8.384, 10.406], [0.763, 6.458, 10.506], [-6.237, 6.433, 10.532], [-6.524, 13.107, 11.05], [-3.356, 6.171, 11.091], [-1.172, 4.26, 11.306], [-4.372, 11.24, 11.302], [1.766, 3.904, 11.736], [-5.254, 4.001, 11.901], [-6.265, 8.958, 12.1], [0.773, 8.992, 12.138], [0.296, 5.413, 12.219], [-6.724, 5.493, 12.248], [-8.318, 8.876, 12.319], [-1.268, 8.945, 12.573], [-0.174, 1.718, 12.568], [-3.353, 8.743, 12.716], [-1.091, 6.863, 12.901], [-8.228, 6.873, 12.846], [3.774, 6.703, 13.182], [-3.16, 6.724, 13.189], [-4.945, 10.057, 13.194], [-1.613, 3.147, 13.107], [1.703, 6.577, 13.238], [-5.228, 6.526, 13.397], [-6.369, 11.589, 13.494], [-2.989, 4.648, 13.466], [0.095, 4.169, 13.856], [-3.514, 11.378, 13.831], [-5.207, 7.074, 15.921], [-6.695, 9.488, 15.677], [0.772, 2.382, 15.701], [-1.016, 4.968, 15.875], [-2.652, 7.053, 15.221], [-3.982, 9.388, 15.544], [-5.335, 11.837, 15.846], [1.979, 4.81, 15.618], [0.333, 7.164, 15.416], [-1.116, 9.408, 14.655], [-2.437, 11.607, 15.984], [-7.769, 7.07, 15.467], [3.404, 7.074, 15.289], [1.809, 9.381, 15.043], [-3.699, 4.535, 15.896], [-3.659, 6.476, 17.921], [-5.277, 8.77, 17.877], [-8.042, 8.751, 17.856], [0.622, 4.108, 17.866], [-0.916, 6.596, 17.876], [-2.415, 8.817, 17.513], [-4.042, 11.049, 17.959], [-6.822, 11.095, 17.886], [1.849, 6.507, 17.696], [0.356, 8.898, 17.418], [-1.173, 11.076, 18.105], [-6.621, 6.446, 17.986], [-5.554, 13.476, 17.843], [3.113, 8.776, 17.736], [-2.153, 4.095, 17.988], [-5.166, 7.218, 20.12], [-6.691, 9.544, 20.12], [0.693, 2.566, 20.12], [-0.832, 4.892, 20.12], [-2.358, 7.218, 20.12], [-3.883, 9.544, 20.12], [-5.408, 11.87, 20.12], [1.976, 4.892, 20.12], [0.45, 7.218, 20.12], [-1.075, 9.544, 20.12], [-2.6, 11.87, 20.12], [-7.973, 7.218, 20.12], [3.258, 7.218, 20.12], [1.733, 9.544, 20.12], [-3.64, 4.892, 20.12], [-3.721, 6.443, 22.344], [-5.246, 8.769, 22.344], [-8.054, 8.769, 22.344], [0.612, 4.117, 22.344], [-0.913, 6.443, 22.344], [-2.438, 8.769, 22.344], [-3.964, 11.095, 22.344], [-6.771, 11.095, 22.344], [1.895, 6.443, 22.344], [0.37, 8.769, 22.344], [-1.156, 11.095, 22.344], [-6.529, 6.443, 22.344], [-5.489, 13.42, 22.344], [3.177, 8.769, 22.344], [-2.196, 4.117, 22.344]]}, "structure_relaxed_by_DFT": {"cell_angstrom": [[3.848, 6.978, 0.0], [-10.191, 6.978, 0.0], [0.0, 0.0, 27.844]], "elements": ["Mo", "Mo", "Mo", "Mo", "Mo", "Mo", "C", "C", "C", "C", "Mo", "Mo", "Mo", "Mo", "C", "C", "C", "C", "Mo", "Mo", "Mo", "Mo", "Mo", "Mo", "Mo", "Mo", "Mo", "Mo", "Mo", "Mo", "C", "C", "C", "C", "Mo", "Mo", "Mo", "Mo", "C", "C", "C", "C", "Mo", "Mo", "Mo", "Mo", "Mo", "Mo", "Mo", "Mo", "Mo", "Mo", "Mo", "Mo", "C", "C", "C", "C", "Mo", "Mo", "Mo", "Mo", "C", "C", "C", "C", "Mo", "Mo", "Mo", "Mo", "Mo", "Mo", "Re", "Re", "Re", "Re", "Re", "Re", "Re", "Re", "Re", "Re", "Re", "Re", "Re", "Re", "Re", "Re", "Re", "Re", "Re", "Re", "Re", "Re", "Re", "Re", "Re", "Re", "Re", "Re", "Re", "Re", "Re", "Re", "Re", "Re", "Re", "Re", "Re", "Re", "Re", "Re", "Re", "Re", "Re", "Re", "Re", "Re", "Re", "Re", "Re", "Re", "Re", "Re", "Re", "Re", "Re", "Re", "Re", "Re", "Re", "Re"], "positions_angstrom": [[-7.443, 7.814, 5.5], [-0.423, 7.814, 5.5], [-4.638, 7.441, 6.064], [2.382, 7.441, 6.064], [-2.413, 5.487, 6.278], [-5.585, 12.465, 6.278], [-6.003, 9.079, 6.064], [-2.832, 2.102, 6.064], [2.575, 5.328, 6.086], [-4.445, 5.328, 6.086], [0.549, 5.262, 6.608], [-6.471, 5.262, 6.608], [-7.503, 10.36, 6.91], [-4.332, 3.382, 6.91], [0.608, 3.217, 6.891], [-2.564, 10.195, 6.891], [-0.928, 6.743, 7.039], [-7.948, 6.743, 7.039], [-4.608, 10.121, 7.264], [-1.436, 3.144, 7.264], [-9.464, 8.181, 7.472], [-2.444, 8.181, 7.472], [-6.464, 7.887, 8.03], [0.555, 7.887, 8.03], [2.688, 6.031, 8.271], [-4.332, 6.031, 8.271], [-1.433, 5.739, 8.809], [-4.605, 12.717, 8.809], [0.778, 3.809, 9.06], [-2.394, 10.786, 9.06], [-9.906, 7.17, 9.286], [-2.886, 7.17, 9.286], [-1.3, 3.682, 9.286], [-4.472, 10.659, 9.286], [-6.55, 10.526, 9.51], [-3.379, 3.549, 9.51], [-4.308, 8.636, 9.89], [-1.148, 1.651, 9.852], [-6.382, 8.503, 10.081], [0.606, 8.515, 10.083], [2.206, 4.992, 10.048], [-4.804, 4.983, 10.086], [-8.478, 8.388, 10.267], [-1.486, 8.394, 10.371], [0.749, 6.448, 10.477], [-6.258, 6.436, 10.5], [-6.534, 13.11, 11.045], [-3.348, 6.146, 11.067], [-1.173, 4.279, 11.276], [-4.414, 11.29, 11.284], [1.767, 3.942, 11.775], [-5.266, 4.0, 11.892], [-6.278, 8.991, 12.137], [0.782, 9.028, 12.128], [0.286, 5.436, 12.196], [-6.748, 5.516, 12.222], [-8.334, 8.903, 12.347], [-1.281, 8.953, 12.516], [-0.189, 1.762, 12.542], [-3.384, 8.758, 12.625], [-1.121, 6.888, 12.858], [-8.235, 6.904, 12.89], [3.76, 6.727, 13.139], [-3.206, 6.736, 13.156], [-4.959, 10.028, 13.324], [-1.621, 3.193, 13.121], [1.682, 6.638, 13.206], [-5.272, 6.632, 13.366], [-6.371, 11.597, 13.469], [-3.036, 4.66, 13.45], [0.032, 4.251, 13.868], [-3.483, 11.356, 13.809], [-5.163, 7.01, 15.86], [-6.66, 9.43, 15.631], [0.789, 2.364, 15.662], [-1.069, 4.972, 15.921], [-2.61, 7.047, 15.176], [-3.929, 9.338, 15.534], [-5.294, 11.824, 15.827], [1.977, 4.794, 15.583], [0.336, 7.141, 15.352], [-1.113, 9.405, 14.588], [-2.423, 11.539, 15.96], [-7.733, 7.032, 15.442], [3.435, 7.086, 15.24], [1.79, 9.296, 14.997], [-3.686, 4.486, 15.853], [-3.633, 6.431, 17.828], [-5.258, 8.739, 17.814], [-8.042, 8.729, 17.772], [0.633, 4.101, 17.817], [-0.855, 6.579, 17.812], [-2.394, 8.806, 17.529], [-4.036, 11.022, 17.918], [-6.83, 11.08, 17.802], [1.839, 6.507, 17.634], [0.329, 8.936, 17.33], [-1.173, 11.072, 18.076], [-6.613, 6.427, 17.906], [-5.562, 13.467, 17.751], [3.102, 8.781, 17.608], [-2.152, 4.046, 17.966], [-5.141, 7.195, 20.069], [-6.666, 9.521, 20.069], [0.717, 2.544, 20.069], [-0.808, 4.87, 20.069], [-2.333, 7.195, 20.069], [-3.858, 9.521, 20.069], [-5.384, 11.847, 20.069], [2.0, 4.87, 20.069], [0.474, 7.195, 20.069], [-1.051, 9.521, 20.069], [-2.576, 11.847, 20.069], [-7.949, 7.195, 20.069], [3.282, 7.195, 20.069], [1.757, 9.521, 20.069], [-3.616, 4.87, 20.069], [-3.697, 6.42, 22.294], [-5.222, 8.746, 22.294], [-8.03, 8.746, 22.294], [0.636, 4.094, 22.294], [-0.889, 6.42, 22.294], [-2.414, 8.746, 22.294], [-3.939, 11.072, 22.294], [-6.747, 11.072, 22.294], [1.919, 6.42, 22.294], [0.394, 8.746, 22.294], [-1.131, 11.072, 22.294], [-6.505, 6.42, 22.294], [-5.464, 13.398, 22.294], [3.202, 8.746, 22.294], [-2.172, 4.094, 22.294]]}, "run_times": ["search of a film's placings with PET-MAD (132 atoms): 112 s on 16 vCPUs (AMD EPYC).", "r²SCAN+rVV10 relaxation of a slab, 5 runs (60 to 132 atoms): 33 to 813 s each on 16 vCPUs (AMD EPYC, Intel Xeon)."]}